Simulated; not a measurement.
{"formula": "AsIF8", "space_group": "C2/c", "property": "electric field gradients and quadrupole couplings", "method": {"name": "r²SCAN+rVV10", "program": "dft", "known_error": "In our tests on 74 crystals, 83 quadrupole couplings of various elements lay typically 10% from the measured ones, and within 25% four times in five, though small ones can be far off."}, "notes": ["The gradients are for atoms at rest. Vzz is the tensor's principal value of largest size. A coupling is the size of eQVzz/h, for the isotope's tabulated quadrupole moment Q (Stone, IAEA, INDC(NDS)-0833, 2021). A site's number counts its element's sites in the structure's order.", "Spin–orbit coupling is left out, which can move the gradients at and beside I. In our tests it moved some heavy elements' by next to nothing, and Bi's in Bi₂Se₃ by over half.", "The remaining notes are on the crystal's structure and ground state.", "The gap of a halide in r²SCAN+rVV10 is typically 25 to 35% too narrow, by our tests."], "caution": "The crystal's structure or ground state is in some doubt; see the notes after the results.", "values": {"sites": {"As": {"Vzz_1e21_V_per_m2": 9.75, "asymmetry": 0.24, "isotope": "75As", "quadrupole_coupling_size_MHz": 73.3, "highest_NQR_line_MHz": 37.0}, "I": {"Vzz_1e21_V_per_m2": -226, "asymmetry": 0.17, "Vzz_axis": "at 90° to its shortest bond (to F)", "isotope": "127I", "quadrupole_coupling_size_MHz": 3758, "highest_NQR_line_MHz": 1121}, "F1": {"Vzz_1e21_V_per_m2": 20.0, "asymmetry": 0.15}, "F2": {"Vzz_1e21_V_per_m2": 25.2, "asymmetry": 0.27}, "F3": {"Vzz_1e21_V_per_m2": 21.0, "asymmetry": 0.05}, "F4": {"Vzz_1e21_V_per_m2": 17.2, "asymmetry": 0.39}}}, "structure": {"cell": {"a": 9.085, "b": 7.93, "c": 9.9, "beta": 119.48}, "sites": [["As", "4c", 0.25, 0.25, 0], ["I", "4e", 0, 0.1034, 0.25], ["F", "8f", 0.0342, 0.234, 0.924], ["F", "8f", 0.1645, 0.2717, 0.3381], ["F", "8f", 0.2205, 0.3874, 0.8552], ["F", "8f", 0.2449, 0.0753, 0.8825]], "relaxed_in": "r²SCAN+rVV10", "starting_structure": "a guess, made by putting other elements into another crystal's structure, and relaxing or resizing it with learned potentials"}, "ground_state": {"method": "r²SCAN+rVV10", "program": "dft", "energy_above_hull_meV_per_atom": 40, "magnetic_order": "none"}, "notes_on_the_results": {"notes": ["By Löwdin's projections, I's p orbital along the axis of Vzz holds 1.98 electrons, and the two across it 0.67 each on average. These counts move charge from anions to cations, so they compare only between sites with like neighbours, and to about 0.03 electron. In our tests such counts followed large changes of a gradient, but not always those of about 10%.", "The remaining notes are on the crystal's structure and ground state.", "The crystal's relaxation moved far from the starting structure."]}, "run_times": {"this_property": ["r²SCAN+rVV10 single point with electric field gradients (20 atoms, 128 k-points): 13 s on 16 vCPUs (Intel Xeon).", "r²SCAN+rVV10 single point (20 atoms, 128 k-points): 14 s on 16 vCPUs (Intel Xeon).", "Together these used 7.2 vCPU-minutes."]}}